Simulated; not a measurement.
{"formula": "HgZn2PuO6", "space_group": "P1", "property": "magnetic ground state among collinear orders", "method": {"name": "r²SCAN", "program": "dft", "known_error": "On compounds of Ce, Yb and the actinides in our tests, it told rightly whether a magnet has a net moment or is an antiferromagnet in 29 of 41, and gave moments to 30 of 43 that have no magnetic order."}, "notes": ["The moments are spins alone, and a site's is that within a sphere whose radius is about 0.4 of its atom's shortest bond.", "A label such as O1 counts that element's sites, in the structure's order.", "The values with spin–orbit coupling rest on a further run, with no atom moved and the spins started along c. All the others leave it out. A small change in an actinide's spin doesn't show that the coupling matters little.", "A partly filled 5f shell has several states in r²SCAN, and a calculation can end in one that is up to 0.1 eV per atom above the lowest, with another gap and another ranking of the magnetic orders.", "The moments on plutonium are the spins alone, without the orbital moment, which opposes the spin and is usually as large or larger. The real moments on plutonium, and their order, may be quite different, or they may vanish.", "r²SCAN puts the filled 5f levels of plutonium too high and the empty ones too low, so the real gap may be much wider than r²SCAN's, as it was by 1.5 to 2 eV in our tests of three dioxides."], "caution": "Some of these results are doubtful; see the notes after them.", "values": {"magnetic_order": "ferromagnetic", "kind_of_order_is_decided_in_this_method": true, "net_moment_μB_per_formula_unit": 2.0, "magnetisation_T": 0.17, "site_moments_μB": {"Pu": 1.84, "O1": -0.04, "O2": -0.09, "O3": -0.04, "O4": -0.05, "O5": -0.11}, "with_spin_orbit": {"sizes_of_spin_moments_μB": {"Pu": 1.68}, "net_spin_moment_μB_per_formula_unit": 1.88}, "without_it_on_the_same_k_points": {"sizes_of_spin_moments_μB": {"Pu": 1.84}, "net_spin_moment_μB_per_formula_unit": 2.0}, "list_of_orders": [{"order": "parallel spins", "energy_meV_per_magnetic_atom": 0}, {"order": "spins opposed in 1/4 of the Pu–Pu pairs at 5.42 Å, half at 5.71 Å and none at 5.80 Å", "energy_meV_per_magnetic_atom": 1.0}, {"order": "spins opposed in half of the Pu–Pu pairs at 5.42 Å, none at 5.71 Å and none at 5.80 Å", "energy_meV_per_magnetic_atom": 1.1}, {"order": "spins opposed in half of the Pu–Pu pairs at 5.42 Å, none at 5.71 Å and all at 5.80 Å", "energy_meV_per_magnetic_atom": 1.1}, {"order": "spins opposed in all of the Pu–Pu pairs at 5.42 Å, none at 5.71 Å and all at 5.80 Å", "energy_meV_per_magnetic_atom": 1.6}]}, "structure": {"cell": {"a": 5.421, "b": 5.426, "c": 5.712, "alpha": 75.94, "beta": 62.79, "gamma": 69.8}, "sites": [["Hg", "1a", 0, 0, 0], ["Zn", "1a", 0.327, 0.191, 0.1793], ["Zn", "1a", 0.7447, 0.6203, 0.8629], ["Pu", "1a", 0.5138, 0.5295, 0.4977], ["O", "1a", 0.0813, 0.7356, 0.7645], ["O", "1a", 0.3297, 0.2987, 0.4884], ["O", "1a", 0.4489, 0.8052, 0.1688], ["O", "1a", 0.5857, 0.3432, 0.8565], ["O", "1a", 0.692, 0.759, 0.5088], ["O", "1a", 0.9318, 0.2945, 0.2052]], "relaxed_in": "r²SCAN", "starting_structure": "a calculated one from the Alexandria database"}, "ground_state": {"method": "r²SCAN", "program": "dft", "energy_above_hull_meV_per_atom": 91}, "notes_on_the_results": {"notes": ["By their coarse meshes of k-points, the list's energies can be several meV off.", "This is the lowest state found from ten collinear starts. The list's distances and energies, per Pu, are from rougher runs with fewer k-points, on the structure relaxed from parallel spins. With the full k-points, and relaxed only where that promised a gain, the best other state of short period (spins opposed in half of the pairs at 5.42 Å, none at 5.71 Å and none at 5.80 Å) lies 1.2 meV per Pu higher. An order that turns over less often, as with two layers up and two down, or unevenly, as with one spin in four, lies closer to parallel spins, at +1.1 meV per Pu with the full k-points, but isn't counted as the best other state. The list leaves out further states, from +1.7 up."]}}